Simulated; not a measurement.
{"formula": "LaNiGa2", "space_group": "Cmmm", "property": "pair of antisites", "of": {"defect": "Ga and Ni on each other's sites", "charge": 0}, "method": {"name": "r²SCAN supercell, relaxed in a fixed cell", "program": "dft", "known_error": "It wasn't checked against measurement; in our tests larger cells changed it by up to 0.52 eV, and may change it by more where the two atoms aren't neighbours or leave their sites."}, "notes": ["Two nearby atoms of unlike elements, from among Ga, La and Ni, were exchanged in a supercell of 48 atoms that repeats every 9.5 Å, and all atoms were relaxed in the fixed cell.", "An element's sites are numbered in the order in which the structure lists them."], "structure": {"cell": {"a": 4.234, "b": 17.572, "c": 4.246}, "sites": [["La", "4i", 0, 0.3588, 0], ["Ni", "4j", 0, 0.0712, 0.5], ["Ga", "2a", 0, 0, 0], ["Ga", "2c", 0.5, 0, 0.5], ["Ga", "4j", 0, 0.2093, 0.5]], "relaxed_in": "r²SCAN", "starting_structure": "a calculated one from the Materials Project"}, "values": {"energy_to_exchange_two_nearby_atoms_eV": 0.92}, "ground_state": {"method": "r²SCAN", "program": "dft", "energy_above_hull_meV_per_atom": 0, "magnetic_order": "none"}, "notes_on_the_results": {"notes": ["The cheapest pair that stays exchanged is Ga3–Ni (2.43 Å), whose exchange takes 0.92 eV.", "The mean distance to the atoms that were nearest to each site goes from 2.51 to 2.41 Å with Ni on Ga3's site (3 Ga) and from 2.46 to 2.60 Å with Ga on Ni's site (2 Ni and 4 Ga, which end at 2.38 to 2.66 Å).", "A learned potential (PET-OMat) gave DFT its first guesses, and found no other low minimum by pushing the atoms around this pair, leaving aside any in which it goes back. Also relaxed: Ga1–Ni (2.46 Å), 0.09 eV higher; Ga2–Ni (2.46 Å), 0.16 eV higher; La–Ni (4.79 Å) from its first guess, 2.80 eV higher; La–Ni (5.48 Å), 3.04 eV higher; Ga3–La (5.42 Å), 3.30 eV higher; La–Ni (4.79 Å) from a pushed guess, 3.38 eV higher; Ga1–La (5.35 Å), 3.64 eV higher; Ga2–La (5.35 Å), 3.71 eV higher. Part of that comparison is only on the relaxation's coarser k-points. La–Ni (3.24 Å), Ga1–La (3.26 Å), Ga3–La (3.23 Å), Ga2–La (3.26 Å) and Ga3–La (3.38 Å) don't count, since on relaxing one of the two atoms goes back to its own site."]}, "run_times": {"this_property": ["The learned potential PET-OMat, relaxations of a supercell with an antisite pair, 2 runs (48 atoms): 57 s (8 defect positions) and 79 s (5 defect positions) on 16 vCPUs (AMD EPYC).", "r²SCAN relaxation in a fixed cell, 16 runs (48 atoms, 3×3×3 k-mesh): from 64 s (4 steps) to 8.2 min (19 steps) on 16 vCPUs, summing to 64 min.", "r²SCAN single point, 33 runs: from 30 s (8 atoms, 900 k-points) to 8.8 min (48 atoms, 150 k-points) on 16 vCPUs (Intel Xeon), summing to 2.4 h.", "r²SCAN single point (8 atoms, 162 k-points): 15 s on 4 vCPUs (Intel Xeon).", "Together these used 57 vCPU-hours.", "Its runs, timed or not, include those on the perfect crystal."]}}